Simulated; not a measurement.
{"formula": "Si", "space_group": "Fd-3m", "property": "the elastic constants, and the bulk, shear and Young's moduli, in a hybrid", "method": {"name": "small strains in a hybrid, starting from the crystal as relaxed in PBE0", "program": "dft", "run_in": "PBE0", "as_run": ["The DFT code strained the relaxed crystal in PBE0. Its stresses are corrected for a coarse k-mesh by runs of r²SCAN."], "in_general": "The crystal is strained slightly along each independent direction, in the hybrid that relaxed it and its own magnetic order. Each cell's atoms are relaxed on a coarse k-mesh, and r²SCAN's change of stress on a fine one corrects for that, except in a magnetic or correlated insulator, or where a strain nearly closes r²SCAN's gap. The moduli are Hill's means at 0 K. The DFT code relaxes the crystal and each strained cell's atoms, and gives the stresses. Our own scripts combine them and fit the constants."}, "notes": ["The DFT code strained the relaxed crystal in PBE0. Its stresses are corrected for a coarse k-mesh by runs of r²SCAN."], "values": {"bulk_modulus_in_GPa": 99, "shear_modulus_in_GPa": 69, "Young's_modulus_in_GPa": 168}, "structure": {"origin_choice": 2, "cell": {"a": 5.439}, "sites": [["Si", "8a", 0.125, 0.125, 0.125]], "relaxed_in": "PBE0", "starting_structure": "a measured one from the Crystallography Open Database"}, "notes_on_the_results": {"notes": ["Elastic constants in GPa (atoms relaxed under strains of about 1%): C₁₁ = 170, C₁₂ = 63.1, C₄₄ = 82.2.", "A polycrystal, by Hill's mean: bulk modulus 98.7 GPa, shear modulus 69.2 GPa, Young's modulus 168 GPa, Poisson's ratio 0.22.", "Held at the hybrid's lattice and not its own, and with its atoms relaxed, r²SCAN gives a bulk modulus of 98.1 GPa and a shear modulus of 68.7 GPa."]}, "run_times": {"this_calculation": ["r²SCAN relaxation in a fixed cell for the elastic constants, 3 runs (2 atoms, 11×11×11 k-mesh): from 1 s (1 step) to 6 s (3 steps) on 4 vCPUs (AMD EPYC), summing to 13 s.", "PBE0 relaxation in a fixed cell for the elastic constants, 2 runs (2 atoms, 6×6×6 k-mesh, 1 step): 6 to 12 s each on 16 vCPUs.", "r²SCAN single point for the elastic constants, 4 runs (2 atoms): from 1 s (6×6×6 k-mesh) to 2 s (11×11×11 k-mesh) on 4 vCPUs (AMD EPYC), summing to 6 s.", "Together these used 6.1 vCPU-minutes."]}}